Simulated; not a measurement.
{"step": "N2H4* + O* → NH2NH* + OH*", "covered_by": "O*, 12 in the cell, or 11.8 a nm²", "face": "Ru(0001)", "about": "Part of a network of reactions for the thermal atomic layer deposition of Ru on itself. The slab was cut from the crystal at rev-vdW-DF2's lattice (a = 2.711, c = 4.276 Å), and is 6.4 Å thick, with its lowest 50% of atoms held. In rev-vdW-DF2's tests of this slab with Cl, CO and an adatom, a finer k-mesh than the energies' moved an energy of adsorption by up to 0.01 eV (0.5%), a wider cell (where the site was the same) by 0.01 eV (0.6%), and more held layers by 0.07 eV (3.3%), where the percentages are of those energies' mean size.", "method": "Plane-wave PAW DFT in our DFT code. rev-vdW-DF2 made the structures and vibrations, from starts that learned potentials proposed, and r²SCAN+rVV10, optB88-vdW and RPBE are single points on those structures. optB88-vdW is close kin to rev-vdW-DF2, so their agreement shows little. RPBE has no dispersion, so it binds large fragments too weakly, to the slab and to each other. A star marks what is adsorbed. Energies are electronic, with no zero-point energy unless they say so. PET-MAD ran with D3 dispersion. The slab is Ru64, with its lowest 32 atoms held, in a cell of 1.02 nm² by 22.5 Å, with a dipole correction. Its k-mesh is 2×2 shifted for structures and 3×3 shifted for energies, which are extrapolated from a Gaussian smearing of 0.2 eV. Each energy had a search for lower electronic states. rev-vdW-DF2's also tested for a magnet, and the other methods have spin only where it found one. In a bond or a structure the slab's atoms are marked (s) and the layer's (l), and z is from the slab's highest atom under the layer alone. Atoms count as bonded within 1.22 times the sum of their covalent radii plus 0.1 Å, and hollows of different stacking aren't told apart. Wavenumbers are with the slab held still, so by the reduced mass the stretch of a bond to one of its atoms is too low, by up to about half where that atom is much the lighter. The layer is held still too, so the stretch of a heavy atom's bond to one of its light atoms can be several times too low. The layer's copies are spectators, and whatever the equation names is added to them. Every structure has that same count, which stay whole on the slab but are arranged anew, and its energy is taken against the layer alone, as its own search arranged it, which needn't be the lowest way. What is added can squeeze the spectators into the rest of a small cell, which can cost more than on a wide face at this coverage. Only a metal atom that is added, bare or in a complex, may bond to spectators, and not if one of its ligands is their like. Any other bond to one counts as another species, and so as another step. Whether such a layer would form, or last at a process's temperature, isn't tested here. Each reactant and product is at its lowest found, in a cell of its own with the whole layer.", "the_layer_alone_in_rev-vdW-DF2": {"copies_by_their_bonds": {"O to 3 Ru": 12}}, "search": "The learned potential PET-MAD began 18 scans and 40 guesses with the bonds half made, tried tops in 96 further arrangements of the spectators, and refined the lowest. DFT tried 2 of its lowest paths, and a lower one may exist. Moves between sites, of the spectators too, are taken to be faster than the step.", "known_errors": ["Against 15 barriers of small molecules on Ru, Rh, Ir and NiAl, derived from measurements (three are those of functionals that match molecular beams, one of them RPBE), the mean absolute error was 0.41 eV (46% of the mean size) in rev-vdW-DF2, 0.50 (55%) in r²SCAN+rVV10, 0.35 (39%) in optB88-vdW and 0.16 (18%) in RPBE. On average rev-vdW-DF2 put the 7 from the gas 0.56 eV (77%) too low, the 5 splittings on the surface 0.29 eV (31%) too low and the 3 recombinations 0.28 eV (22%) too high. In rev-vdW-DF2, 29 differences between them of over 0.2 eV (0.87 on average) were 58% off, and 86% had the right sign. So rev-vdW-DF2 missed our pass mark (0.2 eV and 25%, with differences under 50% off and 85% right in sign). RPBE met it. Trends between faces are barely tested. No measured case had a halogen, a precursor or a large ligand, or was on Mo or a silicide.", "That check is of clean faces. Among spectators only two values were checked, water's binding among O on Ru and CO's barrier to burning among O on Rh (with 0.44 of a layer, against the measured 0.5), and the mean absolute error was 0.18 eV (20% of the mean size) in rev-vdW-DF2, 0.33 (37%) in r²SCAN+rVV10, 0.18 (21%) in optB88-vdW and 0.27 (30%) in RPBE. These are too few for a pass.", "A lower arrangement may exist. A fragment that is no step's reactant has seldom had such a start.", "Of 161 random states and tops on covered faces, a search twice as long from another seed found one lower by over 0.1 eV for 29 (18%), by 1.12 eV at most, and only a higher one for 25. It found one for 1 of the 2 that had none.", "In 14 random cases with no spin in the narrower cells, VASP's r²SCAN+rVV10 gave the saddles' heights over their two ends within 0.008 eV of this program's on average (1.0% of their mean size), and 0.04 eV at worst."], "outcome": "The top is a saddle that was converged on DFT's forces, with a negative curvature along its mode. DFT relaxations from its two sides gave the structures before and after it. Those could stop at 0.05 eV/Å, so either may be a shelf and no true minimum.", "top_above_the_reactants_eV": {"covered": {"rev-vdW-DF2": 0.87, "r²SCAN+rVV10": 0.94, "optB88-vdW": 0.89, "RPBE": 0.99, "range": "0.12 eV, 13% of their mean size (0.07 eV without RPBE)"}, "clean": {"rev-vdW-DF2": 0.58, "r²SCAN+rVV10": 0.66, "optB88-vdW": 0.59, "RPBE": 0.56}}, "top_above_the_products_eV": {"covered": {"rev-vdW-DF2": 1.18, "r²SCAN+rVV10": 1.34, "optB88-vdW": 1.16, "RPBE": 1.08, "range": "0.26 eV, 22% of their mean size (0.18 eV without RPBE)"}, "clean": {"rev-vdW-DF2": 0.59, "r²SCAN+rVV10": 0.66, "optB88-vdW": 0.57, "RPBE": 0.5}}, "reaction_energy_eV": {"covered": {"rev-vdW-DF2": -0.31, "r²SCAN+rVV10": -0.4, "optB88-vdW": -0.26, "RPBE": -0.1, "range": "0.30 eV, 112% of their mean size (0.14 eV without RPBE)", "signs": "agree"}, "clean": {"rev-vdW-DF2": -0.01, "r²SCAN+rVV10": 0.0, "optB88-vdW": 0.01, "RPBE": 0.06}}, "rise_of_the_top_from_the_clean_face_eV": {"rev-vdW-DF2": 1.78, "r²SCAN+rVV10": 1.78, "optB88-vdW": 1.73, "RPBE": 1.78, "range": "0.05 eV, 3% of their mean size (0.05 eV without RPBE)", "signs": "agree"}, "rates": {"about": "By transition-state theory, at kT/h over the highest in free energy of the top and the two sides, with no tunnelling, diffusion or count of equivalent paths. Where two fragments meet, a constant is per site, and is to be multiplied by both coverages. The adsorbate's atoms vibrate harmonically on a rigid slab, with imaginary modes and those under 50 cm⁻¹ raised to that, which understates the entropy of what is loosely bound. They leave out the layer's own vibrations and the entropy of its arrangements.", "°C": [200, 300, 400], "forward": {"rev-vdW-DF2_zero_point_change_to_the_top_eV": -0.16, "rev-vdW-DF2_prefactor_over_the_top_at_300_°C_per_s": "2.9e+12", "log10_rate_constant_per_s": {"rev-vdW-DF2": [4.9, 6.3, 7.2], "r²SCAN+rVV10": [4.1, 5.6, 6.7], "optB88-vdW": [4.6, 6.0, 7.0], "RPBE": [3.7, 5.2, 6.4], "range": [1.2, 1.1, 0.8], "range_without_RPBE": [0.8, 0.7, 0.5]}}, "backward": {"rev-vdW-DF2_zero_point_change_to_the_top_eV": -0.14, "rev-vdW-DF2_prefactor_over_the_top_at_300_°C_per_s": "3.1e+13", "log10_rate_constant_per_s": {"rev-vdW-DF2": [2.3, 4.3, 5.8], "r²SCAN+rVV10": [0.6, 2.9, 4.5], "optB88-vdW": [2.5, 4.5, 5.9], "RPBE": [3.3, 5.2, 6.5], "range": [2.7, 2.3, 2.0], "range_without_RPBE": [1.9, 1.6, 1.4]}}}, "in_rev-vdW-DF2": {"apart": {"N2H4*": "N to 1 Ru", "O*": "O to 3 Ru", "NH2NH*": "N to 2 Ru; N to 1 Ru", "OH*": "O to 2 Ru"}, "along_the_path": {"before": {"eV_against_the_top_on_the_structures_mesh": -0.75, "parting_N1–H2_Å": 1.03, "forming_H2–O7_Å": 2.33, "bonded": "N to 1 Ru; O to 3 Ru"}, "top": {"eV_against_the_top_on_the_structures_mesh": 0.0, "parting_N1–H2_Å": 1.35, "forming_H2–O7_Å": 1.15, "bonded": "N to 1 Ru; O to 2 Ru"}, "after": {"eV_against_the_top_on_the_structures_mesh": -0.04, "parting_N1–H2_Å": 1.71, "forming_H2–O7_Å": 1.01, "bonded": "N to 1 Ru; O to 2 Ru"}}, "at_the_top": {"bonds_to_the_slab_Å": {"N1–Ru(s)": [2.16], "O7–Ru(s)": [2.03, 2.03]}, "own_bonds_Å": {"N1–H2": 1.35, "N1–H3": 1.03, "N1–N4": 1.38, "N4–H5": 1.02, "N4–H6": 1.02, "H2–O7": 1.15}, "bader_charge_e": -0.39, "bader_charges_e": {"N1": -0.65, "H2": 0.55, "H3": 0.39, "N4": -0.61, "H5": 0.43, "H6": 0.39, "O7": -0.89}, "work_function_eV": {"the_layer_alone": 6.48, "with_it": 5.88}, "wavenumbers_cm-1": "821i 98 158 227 232 309 368 394 557 604 776 848 1130 1187 1335 1458 1466 1616 3323 3336 3440", "to_the_nearest_spectators_Å": ["H5–O(l) 2.00", "H3–O(l) 2.20", "O7–O(l) 2.76"], "structure_Å": "N1 0.00 0.00 2.07; H2 -1.24 -0.51 2.03; H3 0.63 -0.78 2.29; N4 0.28 1.00 2.98; H5 -0.19 1.88 2.74; H6 1.28 1.15 3.13; O7 -2.18 -1.02 1.59; Ru(s) -0.08 0.17 -0.09; Ru(s) -1.50 -2.08 0.00; Ru(s) -2.75 0.10 0.00; O(l) -0.12 3.17 1.22; O(l) 2.46 -1.33 1.22; O(l) -1.47 -3.66 1.20"}}, "doubts": ["Some of these results are doubtful; see the notes after them."], "notes_on_the_results": {"doubts": ["In rev-vdW-DF2 the minimum just after the top is shallow, and lies about 1.13 eV above the products' own states. The way on from there wasn't followed, so the barrier may be too low."]}, "run_times": ["a search for a fragment's layers with the learned potential PET-MAD (82 atoms): 707 s on 16 vCPUs (AMD EPYC).", "anneals by molecular dynamics, and relaxations with a learned potential, and not DFT (76 atoms): 113 s on one shared H100.", "relaxations with a learned potential, and not DFT (76 atoms): 1 s on one shared H100.", "rev-vdW-DF2 relaxation of a slab in our DFT code, 4 runs (76 atoms): 34 to 38 s each on 16 vCPUs (AMD EPYC).", "rev-vdW-DF2 single point on a slab in our DFT code, with a search for lower electronic states, 3 runs (76 to 83 atoms): 17 to 382 s each on 16 vCPUs (AMD EPYC, Intel Xeon).", "a search for a fragment's poses with the learned potential PET-MAD (70 atoms): 143 s on 16 vCPUs (AMD EPYC).", "a search for a step's saddles with the learned potential PET-MAD, 2 runs (71 to 83 atoms): 971 to 1,112 s each on 16 vCPUs (AMD EPYC).", "a search for a fragment's poses among spectators with the learned potential PET-MAD (82 atoms): 179 s on 16 vCPUs (Intel Xeon).", "rev-vdW-DF2 search for a saddle and its ends in our DFT code, with the learned potential PET-MAD choosing the steps (83 atoms): 564 s on 16 vCPUs (Intel Xeon).", "r²SCAN+rVV10 single point on a slab in our DFT code, with a search for lower electronic states, 2 runs (76 to 83 atoms): 132 to 585 s each on 16 vCPUs (AMD EPYC, Intel Xeon).", "optB88-vdW single point on a slab in our DFT code, with a search for lower electronic states, 2 runs (76 to 83 atoms): 44 to 61 s each on 16 vCPUs (AMD EPYC, Intel Xeon).", "RPBE single point on a slab in our DFT code, with a search for lower electronic states, 2 runs (76 to 83 atoms): 33 to 37 s each on 16 vCPUs (AMD EPYC).", "rev-vdW-DF2 force constants of an adsorbate by finite differences in our DFT code, 2 runs (83 atoms): 228 to 416 s each on 16 vCPUs (AMD EPYC, Intel Xeon)."]}